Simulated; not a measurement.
{"formula": "Li7NbO6", "space_group": "R3", "property": "spin–orbit splittings at the band edges", "method": {"name": "r²SCAN with spin–orbit coupling", "program": "dft", "known_error": "In our tests on 11 semiconductors with no atom heavier than tellurium, r²SCAN's split-off energies were typically 5% under the measured ones (in Carrier and Wei, arXiv:cond-mat/0403409), while its gaps are usually too narrow, and its spin splittings have had only one test against measurement (Sakano et al., arXiv:1205.3005)."}, "notes": ["The bands, and so the gap, were made self-consistent with spin–orbit coupling, with no atom moved.", "Coordinates of k are in the reciprocal axes of the conventional cell.", "The remaining notes are on the crystal's structure and ground state.", "In a wide-gap oxide of Ti, V, Nb, Ta, Mo or W, the gap in r²SCAN is typically 0 to 15% below the measured edge of absorption, by our tests."], "structure": {"cell": {"a": 5.516, "c": 14.576}, "sites": [["Li", "3a", 0, 0, 0], ["Li", "9b", 0.0065, 0.3886, 0.4619], ["Li", "9b", 0.0151, 0.7278, 0.5645], ["Nb", "3a", 0, 0, 0.3477], ["O", "9b", 0.0486, 0.6771, 0.095], ["O", "9b", 0.0549, 0.3531, 0.932]], "relaxed_in": "r²SCAN", "starting_structure": "a calculated one from the Materials Project"}, "values": {"r²SCAN_gap_without_the_coupling_eV": 4.27, "r²SCAN_gap_with_the_coupling_eV": 4.26, "valence_top_at": "Γ", "conduction_bottom_at": "zone-boundary point k = (0.5, 0, 0.5)", "valence_spin_splitting_meV": 0, "valence_spin_splitting_coefficient_α_eV_Å": "under 0.05", "conduction_spin_splitting_meV": 0, "conduction_spin_splitting_coefficient_α_eV_Å": "under 0.05"}, "ground_state": {"method": "r²SCAN", "program": "dft", "energy_above_hull_meV_per_atom": 39, "magnetic_order": "none"}, "notes_on_the_results": {"notes": ["Without the coupling, neither edge is a threefold level that lies clear of the other bands, so no split-off energy is given.", "Spins at the valence edge: the band's two branches lie within 1 meV of each other. Near Γ they have no splitting that is linear in k, or one with a coefficient under 0.05 eV Å.", "Spins at the conduction edge: the band's two branches lie within 1 meV of each other. Near the zone-boundary point k = (0.5, 0, 0.5) they have no splitting that is linear in k, or one with a coefficient under 0.05 eV Å."]}, "run_times": {"this_property": ["r²SCAN+SOC single point with band energies (14 atoms, 4×4×4 k-mesh, with a search for the band edges over many further k-points): 9 s on 16 vCPUs (AMD EPYC)."]}}